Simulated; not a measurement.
{"formula": "SiSe2", "space_group": "P2_1/c", "property": "point defect", "of": {"defect": "B on Si's site", "site": ["Si", "4e", 0.1616, 0.1543, 0.2789]}, "method": {"name": "r²SCAN+rVV10 supercell at one k-point, searched from several starting structures in PBEsol, corrected for its size, and set against HSE06's band edges", "program": "VASP 6.6.1, with our DFT code for the band edges and the permittivity, and pydefect 0.10.1 for the correction", "known_error": "Twenty-four acceptors' levels were 0.26 eV from measured ones on average, and mostly too deep, and localised holes were up to 0.8 eV too deep; formation energies were 0.5 eV off for Schottky and Frenkel pairs, nearly all in halides, and a like calculation of neutral oxygen vacancies was 0.8 eV off."}, "notes": ["The remaining notes are on the crystal's structure and ground state.", "A crystal with this formula and space group has been made, but this one began from another, predicted structure, and needn't have the same arrangement of atoms.", "The gap in r²SCAN+rVV10 is typically 20 to 30% too narrow, by our tests."], "caution": "Some of these results are doubtful; see the notes after them.", "structure": {"cell": {"a": 6.877, "b": 16.45, "c": 11.982, "beta": 90.69}, "sites": [["Si", "4e", 0.1616, 0.1543, 0.2789], ["Si", "4e", 0.1658, 0.5034, 0.2927], ["Si", "4e", 0.3355, 0.1507, 0.7227], ["Si", "4e", 0.336, 0.693, 0.2247], ["Se", "4e", 0.0888, 0.6707, 0.0996], ["Se", "4e", 0.1617, 0.0274, 0.2011], ["Se", "4e", 0.161, 0.2467, 0.1384], ["Se", "4e", 0.2236, 0.1119, 0.8938], ["Se", "4e", 0.281, 0.0347, 0.6219], ["Se", "4e", 0.3324, 0.6092, 0.3757], ["Se", "4e", 0.3379, 0.676, 0.7879], ["Se", "4e", 0.4177, 0.171, 0.3986]], "relaxed_in": "r²SCAN+rVV10", "starting_structure": "a guess, made by putting other elements into another crystal's structure, and relaxing or resizing it with learned potentials"}, "values": {"host_band_gap_eV": 3.09, "stable_charges": [0, -1], "further_charges_may_be_stable": true, "transition_levels": [{"charges": "0/-1", "above_valence_band_eV": 1.07, "below_conduction_band_eV": 2.02, "kind": "hole localised at the defect"}], "formation_energy_with_fermi_level_at_valence_band_top_eV": {"0": 0.63, "-1": 1.7}, "formation_energy_with_fermi_level_in_mid_gap_eV": 0.15, "growth_for_these_energies": {"favours_the_defect": "most", "chemical_potentials_from_elements_at_0_K_eV": {"B": -0.44, "Si": -1.43}, "in_equilibrium_with": ["solid BSe₂ from the Materials Project"]}, "unpaired_electrons": {"0": 1, "-1": 0}, "capture_of_a_carrier": {"charge_before": 0, "captures": "electron", "zero_phonon_line_eV": 2.02, "relaxation_energy_eV": 0.55, "mean_phonon_energy_meV": 35, "huang_rhys_factor": 15.7, "classical_barrier_to_nonradiative_capture_eV": 0.97, "emission_peak_if_radiative_eV": 1.46, "emission_width_at_300_K_eV": 0.43}}, "ground_state": {"method": "r²SCAN+rVV10", "program": "our DFT code", "energy_above_hull_meV_per_atom": 0, "magnetic_order": "none"}, "notes_on_the_results": {"notes": ["Charges from +1 to −1 were calculated, in a supercell of 96 atoms whose images lie 13.7 Å apart. There, at one mean-value k-point, away from Γ, VASP relaxed ten defect structures with PBEsol, and then, with r²SCAN+rVV10, the best at each charge that the defect held. A relaxation stops, often at its first step in the second functional, once it is predicted to gain under 4 meV more in the first or 8 meV in the second, and that gain is counted. One that runs out of steps may have up to 50 meV left. The size correction (after Kumagai and Oba) uses a static permittivity of 4.4 to 8.0 by axis. Of three sites it is on the one that is lowest at a charge of −1, by 0.22 and 0.24 eV in PBEsol. Its other charges were started only there, and on another site its levels may differ. Of the four sites that Si has, only three were calculated.", "Aligned by the mean electrostatic potential, HSE06's valence-band top lies 0.32 eV below r²SCAN+rVV10's, and its conduction-band bottom 0.22 eV above r²SCAN+rVV10's, whose gap is 2.54 eV with the supercell's settings. Unless it is said below, a deep level stays put while those edges move, so its depth changes by that edge's shift.", "At the level (0/−1) the hole is localised on a pair of Se that were 3.47 Å apart. Its energy is taken from the orbital that it empties, in the distorted cell with that orbital filled, since r²SCAN would spread it out, and moves with the valence-band top from r²SCAN to HSE06. It isn't known whether the defect can turn positive, since no starting structure put a second hole into the first one's distortion.", "At a charge of −1, it has 4 Se at 2.06 to 2.08 Å, where Si had 4 Se at 2.28 Å. At a charge of 0 the defect has the localised hole. It is shared by two Se, which close from 3.47 to 3.10 Å and hold 46% and 36% of its orbital.", "At a charge of 0 the defect can capture an electron from the conduction-band bottom, which frees 2.02 eV. The atoms then move, by 4.5 amu^½ Å in mass-weighted distance, and give 0.55 eV to phonons, so the emission peaks at 1.46 eV. Of that relaxation, 0.06 eV is the correction for the cell's size, mostly for the ions' polarisation beyond it. The motion and its forces are only those within the cell. By the forces that set off that motion, the phonons' mean energy is 35 meV, and so the Huang–Rhys factor is 16. That makes the band 0.33 eV wide at half its height in the cold, and 0.43 eV at 300 K. The two states' parabolas cross 0.97 eV up, which is the classical barrier to capture without light. Any error in HSE06's gap passes into these energies. Stiff modes rule the phonons' mean energy, so the Huang–Rhys factor is a lower bound. In our tests in GaN, this method's emission peaks were 0.15 to 0.9 eV too low.", "These further numbers aren't settled. A state at a charge of +1 isn't counted, since this method can't put a further, loosely held hole on the same footing as the trapped first one. If it is counted, then by r²SCAN+rVV10's own states, at +1, 0 and −1, without the trapped one, (+1/0) lies 0.09 eV above the valence-band top.", "With the Fermi level less than 1.39 eV below the conduction-band bottom its energy is below zero, so it would form until it had pushed the Fermi level back.", "Only the nearest neighbours are listed, so longer bonds may be left out. HSE06 often makes so wide a gap too narrow, by a few tenths of an eV or, in the widest, by over 2 eV, so levels may lie further from one edge or both than is given, and one just inside the true gap may be missed. The edges' error also passes into the formation energies of charged states, and of those with a shallow or localised carrier."]}, "run_times": {"this_property": ["Our DFT code, r²SCAN single point, 2 runs (48 atoms): 16 s (8 k-points) and 29 s (36 k-points) on 16 vCPUs (AMD EPYC).", "Our DFT code, r²SCAN single point with band energies, 3 runs (48 atoms): from 18 s (20 k-points, bands at 4 k-points) to 36 s (8 k-points, bands at 28 k-points) on 16 vCPUs (AMD EPYC), summing to 75 s.", "Our DFT code, HSE06 single point with band energies (48 atoms, 4 k-points, bands at 1 k-point): 6.7 min on 32 vCPUs (Intel Xeon).", "Our DFT code, r²SCAN DFPT Γ-point phonons, permittivity and Born charges with their ground state (48 atoms, 12 k-points, 24-point k-mesh for the density and further k-points of its own for the field's response): 7.5 min on 16 vCPUs (AMD EPYC).", "pydefect, finite-size charge corrections, 18 runs: 2 to 4 s each on 4 vCPUs (Intel Xeon), summing to 46 s.", "Its runs, timed or not, include those on the perfect crystal, and any on an element, but not those behind its hull of competing phases."]}}